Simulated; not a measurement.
{"title": "In in place of Ga, by its depth in GaN(10-10), strained by +3.0% in its plane", "sort": "surface segregation", "process": "epitaxy on GaN from the vapour, or its doping, pretreatment or contamination", "equation": "In (deep) + Ga (shallow) → In (shallow) + Ga (deep)", "surface": "GaN(10-10), strained by +3.0% in its plane: the unreconstructed m-plane. It is clean.", "series": [{"series": "surface segregation, as the strain changes (dopant: In; its sublattice: cation sites; crystal: GaN; face: (10-10); cover: none)", "what_changes": "the strain", "here": "strained by +3.0% in its plane"}, {"series": "surface segregation, as the dopant changes (its sublattice: cation sites; crystal: GaN; face: (10-10); cover: none; strain: strained by +3.0% in its plane)", "what_changes": "the dopant", "here": "In"}, {"series": "surface segregation, as the face changes (dopant: In; its sublattice: cation sites; crystal: GaN; cover: none; strain: strained by +3.0% in its plane)", "what_changes": "the face", "here": "(10-10)"}], "method": {"slab": "The slab has 10 atomic layers, and was built, before its strain, at the bulk's r²SCAN+rVV10 lattice constants. Its lowest two layers are held, as is the underside's ending of H. The top's reconstruction and cover were chosen, and weren't tested against others. The dopant was relaxed from the lattice's sites. No other form, such as an interstitial, was searched for. For this record DFT relaxed all but the 48 held atoms of the slab's 176 (Ga₇₉InN₈₀H₁₆), in a periodic cell of 13.09 by 10.66 Å at 90° (1.40 nm²) that is 25 Å high.", "dft": "Plane-wave PAW DFT in our DFT code, with a cutoff of 510 eV (around which the plane waves fade out), a 2×2 mesh of k-points shifted from Γ by 0.5 and 0.5 of a step, Gaussian smearing of 0.02 eV and a dipole correction. Structures were converged on r²SCAN+rVV10's own forces, to 0.03 eV/Å unless a doubt says otherwise, by our optimiser, in which a learned potential only chooses the next point. Each energy is then a single point with a search for lower electronic states, magnetic ones included. The values in HSE06-D3(BJ), rev-vdW-DF2, RPBE and ωB97M-V are such single points on r²SCAN+rVV10's structures, and not those methods' own minima or saddles. RPBE has no dispersion term, so can put a state that dispersion binds, as it does a large adsorbed molecule, far too high.", "search": "Each slab was relaxed by DFT from the built lattice, with no search for rebuilt forms, so a lower form may exist."}, "known_errors": ["This sort of step missed our check against measurements. Against 6 measured segregation enthalpies on Si(001) and Ge(001), r²SCAN+rVV10 was off by 0.29 eV on average (53% of their mean size), and too low in 4. On the same structures the error was 0.30 eV (53%) in HSE06-D3(BJ), 0.26 eV (47%) in rev-vdW-DF2, 0.28 eV (51%) in RPBE. Of 9 differences over 0.3 eV between those cases, r²SCAN+rVV10 had the right sign in 8, and was off by 0.39 eV (72%) on average. The references are all one laboratory's, from growth that may not have reached equilibrium, and no compound was checked.", "On our structures, mostly of non-metals, VASP's single points repeated 133 of r²SCAN+rVV10's barriers to 0.008 eV on average (1% of their mean size), and 159 reaction energies to 0.012 eV (1%). A finer k-mesh moved such values by under 0.01 eV on average (under 1%), and by 0.17 eV at most.", "Segregation energies can depend more on the k-mesh than that average, where the dopant gives a carrier. A dopant can also give its carrier to the surface's own states, and its energy then needn't have levelled off by the deep reference's layer.", "Energies are electronic ones, extrapolated to no smearing, with no zero-point, thermal or entropy terms and no spin–orbit coupling. They hold for this slab and coverage, and the slab's size wasn't varied for this case."], "values": [{"quantity": "segregation energy to the top atomic layer", "definition": "The neutral slab's energy with the In atom there, less that with it in the sixth atomic layer, so it's negative where the shallower site is favoured. There is one In atom to 140 Å² of the face, so neither state is the dilute bulk's.", "eV": {"r²SCAN+rVV10": -0.16, "HSE06-D3(BJ)": -0.11, "rev-vdW-DF2": -0.19, "RPBE": -0.2, "ωB97M-V": -0.09}, "agreement": "The slab's 4 methods with dispersion agree on the sign, and span 0.10 eV, or 62% of r²SCAN+rVV10's value. RPBE, without dispersion, has the same sign as r²SCAN+rVV10."}, {"quantity": "segregation energy to the second atomic layer", "definition": "As for the value before, at this site.", "eV": {"r²SCAN+rVV10": 0.0, "HSE06-D3(BJ)": 0.02, "rev-vdW-DF2": 0.01, "RPBE": -0.02, "ωB97M-V": 0.02}, "agreement": "The slab's 4 methods with dispersion span 0.02 eV."}, {"quantity": "segregation energy to the third atomic layer", "definition": "As for the value before, at this site.", "eV": {"r²SCAN+rVV10": -0.15, "HSE06-D3(BJ)": -0.12, "rev-vdW-DF2": -0.14, "RPBE": -0.13, "ωB97M-V": -0.12}, "agreement": "The slab's 4 methods with dispersion agree on the sign, and span 0.03 eV, or 20% of r²SCAN+rVV10's value. RPBE, without dispersion, has the same sign as r²SCAN+rVV10."}, {"quantity": "segregation energy to the fourth atomic layer", "definition": "As for the value before, at this site.", "eV": {"r²SCAN+rVV10": -0.01, "HSE06-D3(BJ)": -0.01, "rev-vdW-DF2": -0.01, "RPBE": -0.01, "ωB97M-V": -0.01}, "agreement": "The slab's 4 methods with dispersion agree on the sign, and span 0.00 eV."}], "states": {"about": "All of these are r²SCAN+rVV10's, unless a key names another method. An atom's number is its place in the cell, and a bonded neighbour is any atom within about 1.3 times the sum of the covalent radii, which at a saddle can be a mere contact. A slab's gap and edges are those of the whole thin slab at its k-points, surface states and underside included, so they aren't the material's own. Those points omit Γ, so they can overstate even the slab's gap, and serve only to compare states. The dipole is the whole cell's, and is positive where its positive end is on top.", "each": [{"state": "In in the top atomic layer", "formula": "Ga₇₉InN₈₀H₁₆", "forms_relaxed_by_dft": 1, "bonded_neighbours_Å": {"In2": "N6 2.04, N22 2.12, N23 2.12"}, "bader_charges_e": {"In2": 1.46}, "gap_eV": {"r²SCAN+rVV10": 2.18, "HSE06-D3(BJ)": 2.97}, "band_edges_from_the_vacuum_eV": {"r²SCAN+rVV10": {"highest_filled": -5.68, "lowest_empty": -3.5}, "HSE06-D3(BJ)": {"highest_filled": -6.06, "lowest_empty": -3.09}}, "dipole_e_Å": 0.27, "positions_Å": "In2 4.91 2.80 19.16; N6 4.91 4.83 19.22; N22 3.17 1.92 18.33; N23 6.65 1.92 18.33"}, {"state": "In in the second atomic layer", "formula": "Ga₇₉InN₈₀H₁₆", "forms_relaxed_by_dft": 1, "bonded_neighbours_Å": {"In18": "N14 2.08, N13 2.08, N22 2.15, N46 2.24"}, "bader_charges_e": {"In18": 1.59}, "gap_eV": {"r²SCAN+rVV10": 2.36, "HSE06-D3(BJ)": 3.18}, "band_edges_from_the_vacuum_eV": {"r²SCAN+rVV10": {"highest_filled": -5.81, "lowest_empty": -3.45}, "HSE06-D3(BJ)": {"highest_filled": -6.2, "lowest_empty": -3.02}}, "dipole_e_Å": 0.16, "positions_Å": "N13 1.48 -0.79 19.28; N14 5.06 -0.79 19.28; In18 3.27 -0.02 18.54; N22 3.27 2.12 18.38; N46 3.27 -0.71 16.41"}, {"state": "In in the third atomic layer", "formula": "Ga₇₉InN₈₀H₁₆", "forms_relaxed_by_dft": 1, "bonded_neighbours_Å": {"In34": "N53 2.12, N54 2.12, N38 2.14, N22 2.23"}, "bader_charges_e": {"In34": 1.53}, "gap_eV": {"r²SCAN+rVV10": 2.35, "HSE06-D3(BJ)": 3.17}, "band_edges_from_the_vacuum_eV": {"r²SCAN+rVV10": {"highest_filled": -5.74, "lowest_empty": -3.39}, "HSE06-D3(BJ)": {"highest_filled": -6.13, "lowest_empty": -2.96}}, "dipole_e_Å": 0.22, "positions_Å": "N22 3.27 1.92 18.57; In34 3.27 2.68 16.48; N38 3.27 4.82 16.48; N53 1.51 1.93 15.57; N54 5.03 1.93 15.57"}, {"state": "In in the fourth atomic layer", "formula": "Ga₇₉InN₈₀H₁₆", "forms_relaxed_by_dft": 1, "bonded_neighbours_Å": {"In50": "N46 2.11, N47 2.11, N78 2.14, N54 2.15"}, "bader_charges_e": {"In50": 1.57}, "gap_eV": {"r²SCAN+rVV10": 2.35, "HSE06-D3(BJ)": 3.17}, "band_edges_from_the_vacuum_eV": {"r²SCAN+rVV10": {"highest_filled": -5.77, "lowest_empty": -3.42}, "HSE06-D3(BJ)": {"highest_filled": -6.16, "lowest_empty": -2.99}}, "dipole_e_Å": 0.18, "positions_Å": "N46 3.13 -0.73 16.56; N47 6.69 -0.73 16.56; In50 4.91 -0.01 15.67; N54 4.91 2.14 15.63; N78 4.91 -0.73 13.65"}, {"state": "In in the sixth atomic layer", "formula": "Ga₇₉InN₈₀H₁₆", "forms_relaxed_by_dft": 1, "bonded_neighbours_Å": {"In82": "N110 2.12, N77 2.13, N78 2.13, N86 2.15"}, "bader_charges_e": {"In82": 1.57}, "gap_eV": {"r²SCAN+rVV10": 2.36, "HSE06-D3(BJ)": 3.18}, "band_edges_from_the_vacuum_eV": {"r²SCAN+rVV10": {"highest_filled": -5.75, "lowest_empty": -3.4}, "HSE06-D3(BJ)": {"highest_filled": -6.15, "lowest_empty": -2.97}}, "dipole_e_Å": 0.19, "positions_Å": "N77 1.50 -0.73 13.86; N78 5.05 -0.73 13.86; In82 3.27 0.00 12.95; N86 3.27 2.15 12.93; N110 3.27 -0.73 10.96"}]}, "run_times": ["r²SCAN+rVV10 relaxation in our DFT code, with the learned potential PET-MAD choosing the steps, 5 runs (176 atoms): 188 to 263 s each on 16 vCPUs (AMD EPYC, Intel Xeon).", "r²SCAN+rVV10 single point in our DFT code, with a search for lower electronic states, 5 runs (176 atoms): 284 to 379 s each on 16 vCPUs (AMD EPYC).", "rev-vdW-DF2 single point in our DFT code, with a search for lower electronic states, 5 runs (176 atoms): 180 to 253 s each on 16 vCPUs (AMD EPYC).", "RPBE single point in our DFT code, with a search for lower electronic states, 5 runs (176 atoms): 164 to 231 s each on 16 vCPUs (AMD EPYC, Intel Xeon).", "HSE06-D3(BJ) single point in our DFT code, with a search for lower electronic states, 5 runs (176 atoms): 31 to 43 s each on one H200.", "ωB97M-V single point in our DFT code, with a search for lower electronic states, 5 runs (176 atoms): 86 to 93 s each on one H200."]}